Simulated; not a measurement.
{"formula": "Ca2MgNi4Sb3", "space_group": "P-4m2", "property": "relaxed structure and formation energy", "method": {"name": "r²SCAN", "program": "dft", "known_error": "On compounds other than oxides and halides in our tests, it missed measured formation enthalpies by 0.06 eV per atom and volumes by 1.6% on average. Its competing phases and elements may have used any of our builds. Put on one zero, their energies agreed within 0.13 meV per atom in nine of ten, but about one magnetic run in fifty ended in another state."}, "notes": ["A learned potential took the relaxation's first steps, and DFT finished it. No distortion of lower symmetry was looked for, except any that an order of spins or orbitals brings, so the crystal may be unstable against one.", "The values with spin–orbit coupling rest on a further run, with no atom moved. All the others leave it out.", "The hull is built from a list of measured and predicted phases of these elements, in the same method. Most of those were relaxed by a learned potential and then loosely by DFT, which in a few left the potential's cell as it was.", "In our tests the cohesive energies of 22 transition metals missed by 0.4 eV per atom on average, and a compound carries its elements' errors in proportion.", "The states at the Fermi level are averaged over about 0.1 eV.", "A label such as Ni1 counts that element's sites, in the structure's order.", "Our list of phases has no other structure of this formula, so none was compared."], "values": {"formation_energy_eV_per_atom": -0.534, "energy_above_hull_meV_per_atom": 52, "cohesive_energy_eV_per_atom": 3.75, "band_gap_eV": 0.0, "states_at_fermi_level_per_eV_per_atom": 0.51, "unenhanced_sommerfeld_coefficient_mJ_per_K2_per_mol_of_atoms": 1.2, "density_g_per_cm3": 6.12, "volume_Å3_per_atom": 19.1, "magnetic_order": "none", "formation_energy_with_spin_orbit_eV_per_atom": -0.532, "band_gap_with_spin_orbit_eV": 0.0, "states_at_fermi_level_with_spin_orbit_per_eV_per_atom": 0.51, "dimensions_of_bonding": 3, "is_polar": false, "nearest_neighbours_Å": {"Ni–Sb": 2.46, "Mg–Ni": 2.55, "Ca–Sb": 3.24}, "neighbours": {"Ca": "6 Sb (4 at 3.24 and 2 at 3.44 Å), 8 Ni (4 at 3.28 and 4 at 3.31 Å) and 2 Mg at 3.44 Å [1 more Sb at 3.83 Å]", "Mg": "4 Ni at 2.55 Å, 4 Sb at 3.04 Å and 4 Ca at 3.44 Å [distorted cuboctahedron]", "Ni1 and Ni2": "4 Sb at 2.53 Å, 4 Ni at 3.04 Å and 4 Ca at 3.28 Å", "Ni3": "3 Sb (1 at 2.46 and 2 at 2.55 Å), 2 Mg at 2.55 Å and 4 Ca at 3.31 Å", "Sb1": "4 Ni at 2.55 Å, 4 Mg at 3.04 Å and 4 Ca at 3.44 Å [distorted cuboctahedron]", "Sb2": "5 Ni (1 at 2.46 and 4 at 2.53 Å) and 4 Ca at 3.24 Å [1 more Ca at 3.83 Å]"}, "lowest_mixture_of_other_formulas": [{"formula": "Ca2MgSb2", "space_group": "Cmc2_1", "share_of_atoms": 0.5, "formation_energy_eV_per_atom": -1.071, "structure_is_from": "OQMD"}, {"formula": "Ni", "share_of_atoms": 0.3}, {"formula": "NiSb", "space_group": "P6_3/mmc", "share_of_atoms": 0.2, "formation_energy_eV_per_atom": -0.255, "structure_is_from": "the Materials Project"}], "energy_above_that_mixture_meV_per_atom": 52}, "structure": {"cell": {"a": 4.295, "c": 10.356}, "sites": [["Ca", "2g", 0, 0.5, 0.26], ["Mg", "1a", 0, 0, 0], ["Ni", "1c", 0.5, 0.5, 0.5], ["Ni", "1d", 0, 0, 0.5], ["Ni", "2g", 0, 0.5, 0.8669], ["Sb", "1b", 0.5, 0.5, 0], ["Sb", "2g", 0, 0.5, 0.6298]], "relaxed_in": "r²SCAN", "before_relaxation": {"source": "a calculated one from the Alexandria database", "space_group": "P-4m2", "cell": {"a": 4.346, "c": 10.355}, "sites": [["Ca", "2g", 0, 0.5, 0.2612], ["Mg", "1a", 0, 0, 0], ["Ni", "1c", 0.5, 0.5, 0.5], ["Ni", "1d", 0, 0, 0.5], ["Ni", "2g", 0, 0.5, 0.868], ["Sb", "1b", 0.5, 0.5, 0], ["Sb", "2g", 0, 0.5, 0.6295]]}}, "notes_on_the_results": {"notes": ["The formation energy is relative to fcc Ca, hcp Mg, ferromagnetic fcc Ni and rhombohedral Sb.", "No lower state came from starting with parallel or opposed spins. The first, coarse run had moments, which died in the relaxation."]}, "run_times": {"relaxation_and_ground_state": ["The learned potential PET-OMat, first guess at the structure, which DFT may not use (10 atoms): 9 s on 4 vCPUs (Intel Xeon).", "r²SCAN single point, 9 runs (10 atoms): from 14 s (192 k-points, light settings) to 33 s (486 k-points) on 4 vCPUs (AMD EPYC), summing to 3.4 min.", "r²SCAN single point, 3 runs (20 atoms, spin-polarised, light settings): from 24 s (96 k-points) to 42 s (128 k-points) on 16 vCPUs (AMD EPYC), summing to 91 s.", "r²SCAN relaxation, 2 runs (10 atoms, 196 k-points, spin-polarised, 4 steps): 18 to 20 s each on 16 vCPUs (AMD EPYC).", "r²SCAN single point with band energies (10 atoms, 256 k-points, bands at 126 k-points): 21 s on 16 vCPUs (AMD EPYC).", "r²SCAN single point with density of states (10 atoms, 147 k-points, 1,176-point k-mesh for the density of states): 15 s on 16 vCPUs (AMD EPYC).", "r²SCAN+SOC single point with density of states (10 atoms, 147 k-points, 1,176-point k-mesh for the density of states): 46 s on 16 vCPUs (AMD EPYC).", "Together these used 71 vCPU-minutes."]}}